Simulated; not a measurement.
{"formula": "Mg2B24C", "space_group": "P-4n2", "property": "second-order optical susceptibility", "method": {"name": "r²SCAN perturbation theory to third order, for the electrons at low frequency with the ions held", "program": "The DFT code, with our own scripts for the figures over directions", "known_error": "In our tests on 17 crystals with gaps over 1.5 eV in r²SCAN, a main entry was typically 15% from the one measured with infrared light and at worst 3 times it, in NaNO₂, and small entries were far rougher."}, "notes": ["The response has local fields but no excitons, and keeps r²SCAN's own gap, which is about 3.0 eV on its k-mesh, though a mesh can miss the band edges.", "d is half of χ⁽²⁾, in Voigt's notation with x, y and z along a, b and c. Symmetry, and Kleinman's at low frequency, gives the entries that aren't listed, and all change sign in the inverted crystal.", "A powder's d is Kurtz and Perry's root mean square over orientations, which ignores phase matching. The largest d is a size, without its sign.", "Miller's ratio is the powder's d over the cube of the mean linear susceptibility.", "The remaining notes are on the crystal's structure and ground state.", "The gap in r²SCAN is typically 20 to 30% too narrow, by our tests."], "structure": {"cell": {"a": 8.947, "c": 5.077}, "sites": [["Mg", "2a", 0, 0, 0], ["Mg", "2c", 0, 0.5, 0.25], ["B", "8i", 0.0778, 0.2407, 0.9153], ["B", "8i", 0.0797, 0.3252, 0.5985], ["B", "8i", 0.0926, 0.7692, 0.0874], ["B", "8i", 0.0985, 0.6938, 0.4164], ["B", "8i", 0.116, 0.1283, 0.6245], ["B", "8i", 0.2354, 0.2514, 0.4149], ["C", "2b", 0, 0, 0.5]], "relaxed_in": "r²SCAN", "starting_structure": "a calculated one from the Materials Project"}, "values": {"powder_d_pm_per_V": 4.56, "largest_d_with_pump_and_harmonic_polarised_alike_pm_per_V": 6.23, "light_polarised_for_that_d": "at θ = 55° from z and φ = 0° from x", "d_pm_per_V": {"d31": 5.39}, "refractive_indices_for_light_polarised": {"across c": 2.807, "along c": 2.771}, "miller_ratio_pm_per_V": 0.014}, "ground_state": {"method": "r²SCAN", "program": "dft", "energy_above_hull_meV_per_atom": 0, "magnetic_order": "none"}, "run_times": {"this_property": ["r²SCAN DFPT Raman tensors and χ⁽²⁾ with their ground state (54 atoms, 45 k-points, further k-points of its own for the field's response): 2.2 min on 16 vCPUs (AMD EPYC)."]}}